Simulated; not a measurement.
{"formula": "Cs2CrBr6", "space_group": "Fm-3m", "property": "plasma frequency and Fermi velocity", "method": {"name": "r²SCAN+U+rVV10 (U = 1 eV on Cr)", "program": "The DFT code and BoltzTraP2 26.3.1", "known_error": "In our tests on 28 metals, its plasma frequencies missed the measured ones by 13% in the median and were mostly too high, most of all in the magnets Fe and FeSn, at 1.7 and 2.6 times the measured."}, "notes": ["BoltzTraP2 interpolated the bands from 290 irreducible k-points. The sums over the Fermi surface are at 300 K, without spin–orbit coupling, averaged over magnetic domains. The plasma frequency is Drude's, unscreened. All electrons are taken to have one mean free path λ, which isn't calculated. Correlations that make electrons heavier are left out.", "These figures depend on the U, and this method can leave a real Mott insulator metallic.", "These are the figures of the magnetic order that is given, and can change much with that order.", "The remaining notes are on the crystal's structure and ground state.", "r²SCAN+U+rVV10 can choose the wrong magnetic order, or give one to a crystal that really has none."], "caution": "The crystal's structure or ground state is in some doubt; see the notes after the results.", "structure": {"cell": {"a": 10.549}, "sites": [["Cs", "8c", 0.25, 0.25, 0.25], ["Cr", "4a", 0, 0, 0], ["Br", "24e", 0.238, 0, 0]], "relaxed_in": "r²SCAN+U+rVV10 (U = 1 eV on Cr)", "starting_structure": "a calculated one from the Alexandria database"}, "values": {"plasma_frequency_eV": 1.26, "rms_fermi_velocity_1e5_m_per_s": 1.43, "resistivity_times_mean_free_path_1e-16_ohm_m2": 47.6}, "ground_state": {"method": "r²SCAN+U+rVV10", "program": "dft", "energy_above_hull_meV_per_atom": 64, "magnetic_order": "antiferromagnetic", "kind_of_order_is_decided_in_this_method": false}, "notes_on_the_results": {"notes": ["On their own k-mesh, these sums have 0.96 states per eV and atom at the Fermi level.", "The remaining notes are on the crystal's structure and ground state.", "The magnetic order is undecided, since the lowest states are too close to rank with confidence.", "The crystal comes out as a metal with its U, which suits insulators: a U favours moments, and an order of charges or orbitals that would open a gap can be missed."]}, "run_times": {"this_property": ["r²SCAN+U+rVV10 single point with band energies, 7 runs (18 atoms, 256 k-points, spin-polarised): from 45 s (bands at 320 k-points) to 2.1 min (bands at 290 k-points) on 16 vCPUs, summing to 8.5 min.", "BoltzTraP2, band interpolation and Boltzmann transport, 4 runs (18 atoms, 28 bands): from 4 s (28 irreducible k-points) to 6 s (290 irreducible k-points) on 4 vCPUs (Intel Xeon), summing to 20 s.", "Together these used 2.3 vCPU-hours."]}}